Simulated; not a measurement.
{"subject": "A step of wet etching: the Si–F bond of Si(OH)₃–F, attacked in water by H₃O⁺ (hydrolysis), with 2 further water molecules", "context": "The molecule can be a dissolved product of etching. The etchant is met in acid baths. Clusters and etchants are crossed systematically, so this needn't be a workable etch, and one step's rate isn't a film's etch rate.", "cluster_smiles": "O[Si:1](O)(O)[F:2]", "etchant_smiles": "[OH3+:3]", "numbered_atoms": "1 is the centre, 2 leaves it, and 3 or an atom like it attacks. Protons on N, O, S and halogens are free to move, so the names are of the starting forms.", "total_charge": 1, "method": {"search": "A learned potential (OrbMol-v2), with a correction for the solvent that we fitted to DFT, searched at random for the complexes, intermediates and saddles, with protons passing directly or by way of the other molecules. It kept only paths on which the named etchant breaks the named bond, though a water may bind the centre too, and which leave the cluster's other bonds whole. So an attack by another of the molecules, on another bond or on a capping group may be faster. Most of that search ran on a quicker network that we taught to copy the potential, which then refined the lowest. All structures are closed shells, so no path by way of radicals, or of the solid's own electrons and holes, was searched.", "structures_and_vibrations": "B3LYP-D4 in PySCF, in a C-PCM continuum of water with SMD's radii (but at least 2 Å for metals), then converged the lowest candidates, followed each saddle downhill to both its ends by relaxations in short steps, and gave the vibrations, by differences of its forces. Its basis is def2-SVP on H to F, and def2-TZVP on heavier atoms without the main groups' f functions, with diffuse functions on N, chalcogens and halogens. Every structure, vibration and energy here is from DFT or beyond. ", "energies": "Final energies are single points by PySCF, in the def2-TZVPD basis with density fitting, in SMD's continuum of water at 25 °C, with SMD18's radii for Br and I and at least 2 Å for each metal. Elements past Kr have def2's scalar-relativistic core potentials, and there is no other relativity, no spin–orbit coupling and no counterpoise correction. The second continuum is C-PCM, with 1.2 times the van der Waals radii (1.32 Å for H, and at least 2.4 Å for metals) and no surface tensions. The values in a vacuum are on the same structures. There most ions with two or more negative charges don't bind their last electrons, which only the basis holds in. CCSD(T) is a composite estimate of its basis limit in a vacuum, with ωB97M-V's solvation energy added: Hartree–Fock in quadruple zeta, MP2's correlation extrapolated from triple and quadruple zeta (both by PySCF), and Psi4's DLPNO-CCSD(T) less its local MP2 in triple zeta, with its normal cut-offs, but for a tight one on pairs and looser ones on triples. The bases are jun-cc-pV(n+d)Z for H, B to F and Al to Cl, cc-pwCVnZ for the d block, and aug-cc-pwCVnZ less its highest diffuse shell for the heavier p block, with core potentials from Cu on. The d block's outer cores and the heavier p block's d shells are correlated, and other cores are frozen. On 14 small reactions of ours, the local approximation was 0.014 eV (0.6% of their mean size) from canonical CCSD(T) on average, and at most 0.04 eV (3%), and bound every complex a little too weakly.", "charges_and_bond_orders": "Charges, Wiberg's bond orders (both in intrinsic atomic orbitals) and frontier levels are ωB97M-V's in SMD. Atoms are numbered by their lines in that point's own structure, and angles are in degrees.", "free_energies": "A free energy adds to each method's energy the zero-point and thermal terms of a rigid rotor and harmonic oscillator, with Grimme's free-rotor entropy for soft modes, at 1 mol/L. Each state is the lowest arrangement that was found for it, with no symmetry number or entropy of conformers, so values are for one bond. Changes of conformer and of hydrogen bonds, the moves of protons away from an intermediate's centre or within the reactants' and products' complexes, and a metal's uptake of water are all taken to be fast.", "barriers_and_rates": "The barrier is the largest rise in free energy along the path, from the separate reactants, their complex, or any intermediate that is reached before that rise's top. B3LYP-D4, with estimated thermal terms, judges which minima off the path are so reached. But where such a minimum seemed deep enough to raise the barrier, and its way in lay within about 30 kJ/mol of that top, ωB97M-V at 25 °C settles it for all methods. Every method's barrier is along the path that is lowest by ωB97M-V, which needn't be its own lowest. Rates are Eyring's, with no tunnelling or recrossing. The continuum is that of pure water at 25 °C at every temperature, which is a rough stand-in for a hot or concentrated bath, and its own entropy is counted in the energy. Bringing molecules together costs a gas's entropy here, so a barrier from the separate reactants probably grows too fast with temperature, by roughly 15 kJ/mol in 100 K, and these rates give no reliable activation energy."}, "known_errors": "These calculations missed their check against measurements, in every method. On 31 measured rates of molecules in water, ωB97M-V's barriers are 13 kJ/mol (17%) off on average, which is over a hundredfold in rate. It orders 49 of 53 clearly different pairs of molecules' rates rightly, but its differences are about as far off as the measured ones are large. Against 19 etch rates of Si, Ge and their compounds, each taken as one site's barrier, it's 27 kJ/mol (30%) off, and orders only 16 of 21 clear pairs rightly, so it doesn't predict selectivities. Its 22 activation energies are 30 kJ/mol (51%) too low on average. No molecule tested an oxidation, fluoride's attack on Si, or any bond of Si or Ge but Si–O, and nothing tested HfO₂, ZrO₂, a low-k film or any III–V compound but AlN. H₃O⁺ has to stay beside the bond, and one of its own few waters attacks, so its barrier is probably higher than in a bath. Water's own path also runs in such a bath, so a barrier above water's doesn't mean that this etchant slows the step. In our own tests, three new searches in place of the one, with an earlier and less thorough way of following them up, moved 102 barriers by 4 kJ/mol (6%) on average, 13 of them by over 10, and by at most 26. Converging and vibrating the structures again in a triple-zeta basis on every atom moved 21 smaller cases' barriers by 1.2 kJ/mol (1.4%) on average, and by at most 4. The forces leave out the grid's response. Adding it, on a finer grid, moved 34 structures' free energies by 0.3 kJ/mol on average (0.4% of a typical barrier), and by at most 3.", "separate_reactants": {"about": "The zero of every level is the cluster alone at 1 mol/L, and the etchant together with its waters at 1 mol/L, each in the continuum.", "cluster": {"centre": "Si2", "centre's_charge": 2.03, "centre's_neighbours": [{"atoms": "Si2–F5", "group": "F, which leaves", "length_ang": 1.612, "bond_order": 0.62, "charge": -0.59, "hydrogen_bonds_accepted": 0}, {"atoms": "Si2–O1", "group": "OH", "length_ang": 1.621, "bond_order": 0.77, "charge": -0.91, "hydrogen_bonds_accepted": 0, "angle_from_the_leaving_atom": 109}, {"atoms": "Si2–O3", "group": "OH", "length_ang": 1.624, "bond_order": 0.77, "charge": -0.92, "hydrogen_bonds_accepted": 0, "angle_from_the_leaving_atom": 107}, {"atoms": "Si2–O4", "group": "OH", "length_ang": 1.617, "bond_order": 0.77, "charge": -0.91, "hydrogen_bonds_accepted": 0, "angle_from_the_leaving_atom": 111}], "highest_filled_eV": -11.903, "lowest_empty_eV": 0.567}, "etchant_with_its_waters": {"molecules": "H₃O⁺ + 2 H₂O", "highest_filled_eV": -12.399}}, "mechanism": "associative: the centre takes a new group, and the bond breaks afterwards", "lowest_path_found": [{"point": "the reactants' complex", "molecules": "SiH₃O₃F + H₃O⁺ + 2 H₂O", "free_energy_at_25_C_kJ_per_mol": {"ωB97M-V": 23.6, "PBE0-D3(BJ)": 17.1, "r²SCAN-D4": 17.5, "LC-ωPBE-D3(BJ)": 23.7, "CCSD(T)": 25.1, "ωB97M-V in C-PCM": 21.9}, "energy_without_thermal_terms_by_ωB97M-V_kJ_per_mol": -29.3, "centre": "Si2", "centre's_charge": 2.03, "centre's_neighbours": [{"atoms": "Si2–F5", "group": "F, which leaves", "length_ang": 1.606, "bond_order": 0.63, "charge": -0.59, "hydrogen_bonds_accepted": 0}, {"atoms": "Si2–O1", "group": "OH", "length_ang": 1.638, "bond_order": 0.71, "charge": -0.87, "hydrogen_bonds_accepted": 1, "angle_from_the_leaving_atom": 109}, {"atoms": "Si2–O3", "group": "OH", "length_ang": 1.606, "bond_order": 0.81, "charge": -0.93, "hydrogen_bonds_accepted": 0, "angle_from_the_leaving_atom": 105}, {"atoms": "Si2–O4", "group": "OH", "length_ang": 1.622, "bond_order": 0.78, "charge": -0.91, "hydrogen_bonds_accepted": 0, "angle_from_the_leaving_atom": 109}], "imaginary_modes_counted_as_real_per_cm": ["32i"]}, {"point": "saddle 1", "what": "Between the two ends of its descents, Si2–O8 forms.", "unstable_mode_per_cm": "95i", "that_mode_mostly_changes": ["Si2–O8"], "free_energy_at_25_C_kJ_per_mol": {"ωB97M-V": 55.2, "PBE0-D3(BJ)": 57.2, "r²SCAN-D4": 53.0, "LC-ωPBE-D3(BJ)": 59.2, "CCSD(T)": 60.6, "ωB97M-V in C-PCM": 62.5}, "energy_without_thermal_terms_by_ωB97M-V_kJ_per_mol": -12.5, "centre": "Si2", "centre's_charge": 1.97, "centre's_neighbours": [{"atoms": "Si2–F5", "group": "F, which leaves", "length_ang": 1.641, "bond_order": 0.58, "charge": -0.61, "hydrogen_bonds_accepted": 0}, {"atoms": "Si2–O1", "group": "OH", "length_ang": 1.652, "bond_order": 0.71, "charge": -0.88, "hydrogen_bonds_accepted": 1, "angle_from_the_leaving_atom": 100}, {"atoms": "Si2–O3", "group": "OH", "length_ang": 1.664, "bond_order": 0.68, "charge": -0.86, "hydrogen_bonds_accepted": 1, "angle_from_the_leaving_atom": 99}, {"atoms": "Si2–O4", "group": "OH", "length_ang": 1.633, "bond_order": 0.77, "charge": -0.9, "hydrogen_bonds_accepted": 0, "angle_from_the_leaving_atom": 97}, {"atoms": "Si2–O8", "group": "OH₂", "length_ang": 2.212, "bond_order": 0.23, "charge": -0.71, "hydrogen_bonds_accepted": 0, "angle_from_the_leaving_atom": 180}]}, {"point": "intermediate 1", "what": "an adduct", "molecules": "SiH₅O₄F + H₃O⁺ + H₂O", "free_energy_at_25_C_kJ_per_mol": {"ωB97M-V": 54.2, "PBE0-D3(BJ)": 56.1, "r²SCAN-D4": 52.8, "LC-ωPBE-D3(BJ)": 56.3, "CCSD(T)": 58.7, "ωB97M-V in C-PCM": 63.4}, "energy_without_thermal_terms_by_ωB97M-V_kJ_per_mol": -17.4, "centre": "Si2", "centre's_charge": 1.95, "centre's_neighbours": [{"atoms": "Si2–F5", "group": "F, which leaves", "length_ang": 1.686, "bond_order": 0.53, "charge": -0.64, "hydrogen_bonds_accepted": 0}, {"atoms": "Si2–O1", "group": "OH", "length_ang": 1.69, "bond_order": 0.64, "charge": -0.84, "hydrogen_bonds_accepted": 1, "angle_from_the_leaving_atom": 93}, {"atoms": "Si2–O3", "group": "OH", "length_ang": 1.653, "bond_order": 0.73, "charge": -0.92, "hydrogen_bonds_accepted": 0, "angle_from_the_leaving_atom": 96}, {"atoms": "Si2–O4", "group": "OH", "length_ang": 1.653, "bond_order": 0.73, "charge": -0.92, "hydrogen_bonds_accepted": 0, "angle_from_the_leaving_atom": 95}, {"atoms": "Si2–O8", "group": "OH₂", "length_ang": 1.916, "bond_order": 0.36, "charge": -0.69, "hydrogen_bonds_accepted": 0, "angle_from_the_leaving_atom": 180}]}, {"point": "saddle 2", "what": "Between the two ends of its descents, Si2–F5 breaks, H9 moves from O1 to O8 and H14 moves from O6 to F5.", "unstable_mode_per_cm": "213i", "that_mode_mostly_changes": ["Si2–F5", "O6–H14", "O8–H9", "F5–H14"], "free_energy_at_25_C_kJ_per_mol": {"ωB97M-V": 87.7, "PBE0-D3(BJ)": 88.6, "r²SCAN-D4": 83.0, "LC-ωPBE-D3(BJ)": 87.7, "CCSD(T)": 97.4, "ωB97M-V in C-PCM": 88.4}, "energy_without_thermal_terms_by_ωB97M-V_kJ_per_mol": 46.0, "centre": "Si2", "centre's_charge": 1.95, "centre's_neighbours": [{"atoms": "Si2–F5", "group": "FH, which leaves", "length_ang": 2.219, "bond_order": 0.19, "charge": -0.54, "hydrogen_bonds_accepted": 0}, {"atoms": "Si2–O1", "group": "OH₂", "length_ang": 1.743, "bond_order": 0.52, "charge": -0.73, "hydrogen_bonds_accepted": 0, "angle_from_the_leaving_atom": 176}, {"atoms": "Si2–O3", "group": "OH", "length_ang": 1.629, "bond_order": 0.77, "charge": -0.91, "hydrogen_bonds_accepted": 0, "angle_from_the_leaving_atom": 83}, {"atoms": "Si2–O4", "group": "OH", "length_ang": 1.63, "bond_order": 0.77, "charge": -0.91, "hydrogen_bonds_accepted": 0, "angle_from_the_leaving_atom": 83}, {"atoms": "Si2–O7", "group": "OH", "length_ang": 1.636, "bond_order": 0.75, "charge": -0.91, "hydrogen_bonds_accepted": 0, "angle_from_the_leaving_atom": 82}], "other_changing_bonds": [{"atoms": "O1–H9", "length_ang": 1.098, "bond_order": 0.53}, {"atoms": "F5–H14", "length_ang": 1.095, "bond_order": 0.45}, {"atoms": "O6–H14", "length_ang": 1.264, "bond_order": 0.36}, {"atoms": "O8–H9", "length_ang": 1.345, "bond_order": 0.3}]}, {"point": "the products' complex", "molecules": "SiH₄O₄ + F⁻ + 2 H₃O⁺", "energy_without_thermal_terms_by_ωB97M-V_kJ_per_mol": 11.2, "centre": "Si2", "centre's_charge": 1.98, "centre's_neighbours": [{"atoms": "Si2–F5", "group": "F, which leaves", "length_ang": 4.406, "bond_order": 0, "charge": -0.6, "hydrogen_bonds_accepted": 2}, {"atoms": "Si2–O1", "group": "OH", "length_ang": 1.624, "bond_order": 0.79, "charge": -0.9, "hydrogen_bonds_accepted": 0}, {"atoms": "Si2–O3", "group": "OH", "length_ang": 1.622, "bond_order": 0.78, "charge": -0.91, "hydrogen_bonds_accepted": 0}, {"atoms": "Si2–O4", "group": "OH", "length_ang": 1.646, "bond_order": 0.7, "charge": -0.86, "hydrogen_bonds_accepted": 1}, {"atoms": "Si2–O6", "group": "OH", "length_ang": 1.645, "bond_order": 0.7, "charge": -0.87, "hydrogen_bonds_accepted": 1}]}], "barrier": {"range_over_the_methods_kJ_per_mol": 14.4, "that_range_as_percent_of_ωB97M-V's_barrier": 16, "by_ωB97M-V_it_runs": "from the separate reactants to saddle 2", "its_parts_by_ωB97M-V_kJ_per_mol": {"energy_in_a_vacuum": -8.7, "the_continuum": 54.8, "zero_point_energy": -3.6, "thermal_enthalpy": 0.2, "minus_T_times_entropy": 45.0}, "the_same_rise_by_the_structures'_B3LYP-D4_kJ_per_mol": 89.8}, "rates": [{"celsius": 25, "barrier_by_ωB97M-V_kJ_per_mol": 87.7, "log10_of_the_rate_per_second_with_1_mol_per_L_of_etchant": {"ωB97M-V": -2.6, "PBE0-D3(BJ)": -2.7, "r²SCAN-D4": -1.7, "LC-ωPBE-D3(BJ)": -2.6, "CCSD(T)": -4.3, "ωB97M-V in C-PCM": -2.7}, "log10_of_the_dilute_rate_constant_from_the_separate_reactants_by_ωB97M-V_L_per_mol_s": -2.6}, {"celsius": 80, "barrier_by_ωB97M-V_kJ_per_mol": 96.5, "log10_of_the_rate_per_second_with_1_mol_per_L_of_etchant": {"ωB97M-V": -1.4, "PBE0-D3(BJ)": -1.5, "r²SCAN-D4": -0.7, "LC-ωPBE-D3(BJ)": -1.4, "CCSD(T)": -2.9, "ωB97M-V in C-PCM": -1.5}}, {"celsius": 160, "barrier_by_ωB97M-V_kJ_per_mol": 109.4, "log10_of_the_rate_per_second_with_1_mol_per_L_of_etchant": {"ωB97M-V": -0.2, "PBE0-D3(BJ)": -0.3, "r²SCAN-D4": 0.3, "LC-ωPBE-D3(BJ)": -0.2, "CCSD(T)": -1.4, "ωB97M-V in C-PCM": -0.3}}], "net_reaction": {"about": "That bond's reaction with the neutral reagent, between separate molecules in the continuum with no explicit water, each at 1 mol/L but for water, which is pure. Against eight measured equilibria, ωB97M-V's net reactions are 28 kJ/mol (109%) too favourable for the four in which HF replaces a borate's OH, and 6 (47%) off on average for the rest. Against the NBS tables (Wagman et al., J. Phys. Chem. Ref. Data 11, Suppl. 2, 1982), ωB97M-V in SMD hydrates a lone HF 14 kJ/mol (43%) too weakly, and a water 4 kJ/mol (16%) too strongly, which by itself makes the side with HF too high.", "smiles": "O + O[Si](O)(O)F >> F + O[Si](O)(O)O", "free_energy_at_25_C_kJ_per_mol": {"ωB97M-V": 34.2, "PBE0-D3(BJ)": 32.8, "r²SCAN-D4": 36.2, "LC-ωPBE-D3(BJ)": 33.0, "CCSD(T)": 35.1, "ωB97M-V in C-PCM": 31.8}, "energy_without_thermal_terms_by_ωB97M-V_kJ_per_mol": 40.0}, "other_saddles_or_held_points": {"about": "These are the structures' own B3LYP-D4 energies, with no thermal terms, above the reactants' complex. None is on the paths above.", "list": [{"between": ["the reactants' complex", "an adduct"], "is_a_saddle": true, "energy_kJ_per_mol": 44.4, "changing_bonds_ang": ["Si–O 2.25", "O–H 1.29", "O–H 1.13"]}]}, "starts_in_the_search": 8903, "series": ["Si–F, with OH or F on the centre, in which what changes is the number of F groups on the centre", "Si–F, with OH or OSiH₃ on the centre, in which what changes is the number of OSiH₃ groups on the centre", "Si(OH)₃–F with each etchant"], "structures_ang": {"the separate cluster": ["O -1.087 -1.129 0.441", "Si -0.142 0.113 -0.001", "O 1.451 -0.195 -0.054", "O -0.678 0.520 -1.471", "F -0.366 1.325 1.038", "H -0.945 -1.585 1.284", "H 1.980 -0.239 0.757", "H -0.212 1.190 -1.994"], "the reactants' complex": ["O -1.738 -0.730 0.552", "Si -1.360 0.590 1.445", "O -0.476 1.600 0.564", "O -0.708 0.056 2.831", "F -2.712 1.392 1.773", "O -0.901 -1.247 -1.894", "O 1.505 -0.908 -1.925", "O 2.058 0.985 -0.089", "H -2.178 -1.495 0.959", "H 0.469 1.391 0.337", "H -0.477 0.674 3.542", "H 0.220 -1.086 -1.903", "H -1.318 -0.623 -2.514", "H -1.253 -1.039 -0.977", "H 1.965 -1.731 -1.688", "H 1.764 -0.232 -1.239", "H 2.563 1.734 -0.447", "H 2.576 0.670 0.671"], "saddle 1": ["O -0.006 -0.043 -1.659", "Si -1.223 -0.676 -0.739", "O -0.766 -1.155 0.788", "O -2.767 -0.206 -0.988", "F -1.360 -2.156 -1.435", "O 2.244 0.842 -0.283", "O 1.461 -0.232 1.799", "O -1.040 1.313 0.211", "H 0.249 -0.572 -2.433", "H -0.835 -2.108 0.963", "H -3.003 0.685 -0.692", "H 3.071 0.462 -0.622", "H 1.871 0.264 0.928", "H 1.534 0.560 -0.909", "H 0.565 -0.603 1.502", "H 1.293 0.433 2.492", "H -0.982 1.322 1.181", "H -0.309 1.871 -0.103"], "intermediate 1": ["O 0.545 0.587 -1.238", "Si 1.373 0.785 0.223", "O 0.534 1.427 1.494", "O 2.806 -0.018 0.405", "F 2.068 2.240 -0.268", "O -1.720 -0.431 -1.595", "O -2.095 -1.038 0.886", "O 0.585 -0.869 0.783", "H 0.705 1.288 -1.890", "H 0.611 2.388 1.584", "H 3.590 0.497 0.164", "H -0.758 -0.026 -1.489", "H -1.664 -1.227 -2.157", "H -2.001 -0.723 -0.659", "H -2.465 -1.904 1.127", "H -2.578 -0.381 1.415", "H 0.868 -1.672 0.314", "H -0.404 -0.925 0.902"], "saddle 2": ["O 0.688 -1.023 1.526", "Si 0.509 0.164 0.261", "O 0.813 -0.901 -0.934", "O 1.676 1.164 0.803", "F 0.414 1.615 -1.415", "O -1.533 2.896 -1.771", "O -1.036 0.660 0.468", "O 0.370 -3.437 1.338", "H 0.535 -2.105 1.421", "H 0.711 -0.586 -1.843", "H 1.783 2.009 0.342", "H 0.782 -0.762 2.457", "H -1.829 2.832 -2.697", "H -0.501 2.192 -1.581", "H -2.265 2.549 -1.231", "H -1.560 0.206 1.146", "H -0.528 -3.657 1.036", "H 0.970 -3.816 0.672"], "the products' complex": ["O 3.153 -0.207 0.030", "Si 1.548 -0.055 -0.170", "O 1.002 0.102 -1.689", "O 0.961 1.314 0.530", "F -2.822 0.146 0.350", "O 0.887 -1.419 0.470", "O -1.499 2.116 0.106", "O -1.686 -1.944 0.356", "H 3.747 0.523 -0.200", "H 1.121 -0.620 -2.324", "H 1.257 1.565 1.420", "H 1.316 -1.875 1.213", "H -2.208 -0.978 0.338", "H -2.106 1.217 0.199", "H -0.533 1.861 0.256", "H -1.573 2.456 -0.805", "H -1.874 -2.421 -0.473", "H -0.692 -1.782 0.392"]}, "run_times": ["search by a learned potential (OrbMol-v2) plus a model of solvation, 2 runs (10 to 18 atoms): 163 to 1,057 s each on 16 vCPUs (AMD EPYC).", "convergence of saddles, with the descents to their ends, by B3LYP-D4 in C-PCM water, in PySCF, 4 runs (18 atoms): 654 to 1,190 s each on 4 vCPUs (AMD EPYC).", "relaxation of the lowest candidates by B3LYP-D4 in C-PCM water, in PySCF, 9 runs (2 to 18 atoms): 12 to 604 s each on 4 vCPUs (AMD EPYC, Intel Xeon).", "vibrations by B3LYP-D4 in C-PCM water, in PySCF, 5 runs (18 atoms): 165 to 250 s each on 16 vCPUs (AMD EPYC, Intel Xeon).", "def2-TZVPD single points in PySCF, in four functionals in SMD water, and in ωB97M-V also in C-PCM and a vacuum, 11 runs (2 to 18 atoms): 11 to 390 s each on 4 vCPUs (AMD EPYC, Intel Xeon).", "search by a learned potential (OrbMol-v2) plus a model of solvation, 4 runs (2 to 9 atoms): 10 to 208 s each on 4 vCPUs (AMD EPYC).", "vibrations by B3LYP-D4 in C-PCM water, in PySCF, 5 runs (2 to 10 atoms): 7 to 80 s each on 4 vCPUs (AMD EPYC)."]}